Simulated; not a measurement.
{"material": "amorphous Ta₀.₇Ti₀.₃O₂.₃₅ on GaN", "family": "amorphous insulators on GaN and silicon carbide", "design": {"channel": "GaN", "host": "Ta", "guest": "Ti", "share": 0.3, "nitrogen": 0}, "what": "one periodic stack of amorphous Ta₀.₇Ti₀.₃O₂.₃₅ and GaN(0001), with two interfaces", "formula": "Ga120Ta22Ti9H18N120O82", "method": "Quenched from the melt with the learned potential PET-MAD, and partly relaxed in r²SCAN with the channel's inner planes held. The barriers use this stack's line-up, HSE06 edges for the channel, and dielectric-dependent PBE0 edges for the vibrating glass. The channel is two mirrored halves, whose backs are capped with hydrogen and face each other across a gap.", "check_against_measurements": {"summary": "Barriers for holes were compared with 18 photoemission values from three groups, mostly of simple oxides on GaN. A change of insulator within one group's values was 0.63 eV off, against 1.03 eV for predicting no change, but among the metal oxides alone it was hardly better than predicting no change. Barriers for electrons failed the same check (1.6 eV off, no better than no change), and oxynitrides, the interface's own dipole and the other properties are unchecked.", "properties": {"barrier for holes": {"bar": "missed, with an error in a change of 0.63 eV, where 0.5 was allowed and predicting no change gives 1.03", "least_change_taken_as_resolved": "0.65 eV"}}, "failed": {"barrier for electrons": "an error in a change of 1.63 eV, against a bar of 0.50 and 1.60 for predicting no change"}}, "known_limit": "Against 12 measured cases on GaN and SiC, ten of this method's conduction edges were within about 0.8 eV, as often high as low. MgO's was about 3 eV too low, and that of an oxide of Al and Ti 1.5 eV too high. So a change in the barrier for electrons between insulators was no better than predicting none.", "caveats": ["By our own rule, a cell is partly crystallised if its cations' strongest Bragg peak is over half a perfect crystal's. Glassy ones have 0.15 to 0.4 of it, and some lie between.", "The hybrid's gaps of these glasses can miss those of real films by about 2 eV either way. Silica's is 9.9 eV against a measured 8.9 (Afanas'ev and Stesmans, 2000), and MgO's barriers on GaN are 2.3 eV for holes and 0.1 for electrons, against a measured 1.2 and 2.8 (Supardan and colleagues, 2019)."], "against_photoemission": "This very pair wasn't compared. In the check's Ta₂O₅ on GaN, the insulator's conduction edge over the channel's valence edge is 0.78 eV above one group's measured value, and the barrier for holes is 0.44 eV above one group's measured value. This design may miss by another amount.", "quench_ps": 13.8, "partly_crystallised": false, "strongest_bragg_peak_of_the_cations": 0.245, "barriers_ev": {"electrons": 0.621, "holes": 1.429}, "r2scan_gap_at_one_k_point_ev": 2.43, "largest_force_left_ev_angstrom": 0.091, "structure_from_learned_potential": {"lattice_angstrom": [[9.567, 5.524, 0.0], [-9.567, 5.524, 0.0], [0.0, 0.0, 46.904]], "sites_fractional": [["Ga", 0.0001, 0.5001, 0.5971], ["Ga", 0.163, 0.8308, 0.5977], ["Ga", 0.9935, 0.9989, 0.5976], ["Ga", 0.1604, 0.3302, 0.5978], ["Ga", 0.3312, 0.6636, 0.5963], ["Ga", 0.3288, 0.1633, 0.5983], ["Ga", 0.4925, 0.4949, 0.5987], ["Ga", 0.662, 0.8302, 0.5977], ["Ga", 0.4983, 0.9966, 0.5993], ["Ga", 0.672, 0.3377, 0.602], ["Ga", 0.8271, 0.6681, 0.6001], ["Ga", 0.8281, 0.1667, 0.5957], ["N", 0.1657, 0.6661, 0.5838], ["N", 0.3318, 0.9981, 0.5854], ["N", 0.1621, 0.1639, 0.5841], ["N", 0.3273, 0.4944, 0.584], ["N", 0.4975, 0.8323, 0.5836], ["N", 0.5013, 0.3308, 0.5863], ["N", 0.6588, 0.6611, 0.5847], ["N", 0.8266, 0.9976, 0.5836], ["N", 0.6605, 0.1679, 0.5854], ["N", 0.833, 0.5042, 0.5855], ["N", 0.9952, 0.8326, 0.5852], ["N", 0.9978, 0.3329, 0.5833], ["Ga", 0.1666, 0.6665, 0.5426], ["Ga", 0.3336, 0.9999, 0.5434], ["Ga", 0.1661, 0.1664, 0.5429], ["Ga", 0.3328, 0.499, 0.5427], ["Ga", 0.5002, 0.8338, 0.5427], ["Ga", 0.5011, 0.3331, 0.544], ["Ga", 0.6656, 0.6657, 0.5432], ["Ga", 0.8323, 0.9993, 0.5425], ["Ga", 0.665, 0.1672, 0.5434], ["Ga", 0.8326, 0.5005, 0.5437], ["Ga", 0.9989, 0.8329, 0.5433], ["Ga", 0.0005, 0.3336, 0.5423], ["N", 0.0, 0.5, 0.5292], ["N", 0.1667, 0.8333, 0.5292], ["N", 0.0, 0.0, 0.5292], ["N", 0.1667, 0.3333, 0.5292], ["N", 0.3333, 0.6667, 0.5292], ["N", 0.3333, 0.1667, 0.5292], ["N", 0.5, 0.5, 0.5292], ["N", 0.6667, 0.8333, 0.5292], ["N", 0.5, 0.0, 0.5292], ["N", 0.6667, 0.3333, 0.5292], ["N", 0.8333, 0.6667, 0.5292], ["N", 0.8333, 0.1667, 0.5292], ["Ga", 0.0, 0.5, 0.4874], ["Ga", 0.1667, 0.8333, 0.4874], ["Ga", 0.0, 0.0, 0.4874], ["Ga", 0.1667, 0.3333, 0.4874], ["Ga", 0.3333, 0.6667, 0.4874], ["Ga", 0.3333, 0.1667, 0.4874], ["Ga", 0.5, 0.5, 0.4874], ["Ga", 0.6667, 0.8333, 0.4874], ["Ga", 0.5, 0.0, 0.4874], ["Ga", 0.6667, 0.3333, 0.4874], ["Ga", 0.8333, 0.6667, 0.4874], ["Ga", 0.8333, 0.1667, 0.4874], ["N", 0.1667, 0.6667, 0.4738], ["N", 0.3333, 1.0, 0.4738], ["N", 0.1667, 0.1667, 0.4738], ["N", 0.3333, 0.5, 0.4738], ["N", 0.5, 0.8333, 0.4738], ["N", 0.5, 0.3333, 0.4738], ["N", 0.6667, 0.6667, 0.4738], ["N", 0.8333, 1.0, 0.4738], ["N", 0.6667, 0.1667, 0.4738], ["N", 0.8333, 0.5, 0.4738], ["N", 0.0, 0.8333, 0.4738], ["N", 1.0, 0.3333, 0.4738], ["Ga", 0.1667, 0.6667, 0.4321], ["Ga", 0.3333, 1.0, 0.4321], ["Ga", 0.1667, 0.1667, 0.4321], ["Ga", 0.3333, 0.5, 0.4321], ["Ga", 0.5, 0.8333, 0.4321], ["Ga", 0.5, 0.3333, 0.4321], ["Ga", 0.6667, 0.6667, 0.4321], ["Ga", 0.8333, 1.0, 0.4321], ["Ga", 0.6667, 0.1667, 0.4321], ["Ga", 0.8333, 0.5, 0.4321], ["Ga", 0.0, 0.8333, 0.4321], ["Ga", 1.0, 0.3333, 0.4321], ["N", 0.0, 0.5, 0.4184], ["N", 0.1667, 0.8333, 0.4184], ["N", 0.0, 0.0, 0.4184], ["N", 0.1667, 0.3333, 0.4184], ["N", 0.3333, 0.6667, 0.4184], ["N", 0.3333, 0.1667, 0.4184], ["N", 0.5, 0.5, 0.4184], ["N", 0.6667, 0.8333, 0.4184], ["N", 0.5, 0.0, 0.4184], ["N", 0.6667, 0.3333, 0.4184], ["N", 0.8333, 0.6667, 0.4184], ["N", 0.8333, 0.1667, 0.4184], ["Ga", 0.0, 0.5, 0.3767], ["Ga", 0.1667, 0.8333, 0.3767], ["Ga", 0.0, 0.0, 0.3767], ["Ga", 0.1667, 0.3333, 0.3767], ["Ga", 0.3333, 0.6667, 0.3767], ["Ga", 0.3333, 0.1667, 0.3767], ["Ga", 0.5, 0.5, 0.3767], ["Ga", 0.6667, 0.8333, 0.3767], ["Ga", 0.5, 0.0, 0.3767], ["Ga", 0.6667, 0.3333, 0.3767], ["Ga", 0.8333, 0.6667, 0.3767], ["Ga", 0.8333, 0.1667, 0.3767], ["N", 0.1667, 0.6667, 0.3631], ["N", 0.3333, 1.0, 0.3631], ["N", 0.1667, 0.1667, 0.3631], ["N", 0.3333, 0.5, 0.3631], ["N", 0.5, 0.8333, 0.3631], ["N", 0.5, 0.3333, 0.3631], ["N", 0.6667, 0.6667, 0.3631], ["N", 0.8333, 1.0, 0.3631], ["N", 0.6667, 0.1667, 0.3631], ["N", 0.8333, 0.5, 0.3631], ["N", 0.0, 0.8333, 0.3631], ["N", 1.0, 0.3333, 0.3631], ["H", 0.3333, 1.0, 0.3413], ["H", 0.1667, 0.1667, 0.3413], ["H", 0.3333, 0.5, 0.3413], ["H", 0.5, 0.8333, 0.3413], ["H", 0.6667, 0.6667, 0.3413], ["H", 0.6667, 0.1667, 0.3413], ["H", 0.8333, 0.5, 0.3413], ["H", 0.0, 0.8333, 0.3413], ["H", 1.0, 0.3333, 0.3413], ["Ga", 0.0016, 0.502, 0.0], ["Ga", 0.167, 0.8362, 0.0012], ["Ga", 0.0001, 0.0045, 0.0015], ["Ga", 0.1654, 0.3354, 0.0003], ["Ga", 0.3344, 0.6699, 0.0001], ["Ga", 0.3344, 0.1687, 0.9991], ["Ga", 0.4986, 0.4995, 0.0004], ["Ga", 0.6675, 0.8355, 0.9997], ["Ga", 0.5015, 0.0024, 0.0007], ["Ga", 0.6681, 0.3361, 0.0004], ["Ga", 0.8343, 0.6714, 0.9981], ["Ga", 0.8333, 0.1685, 0.0002], ["N", 0.168, 0.669, 0.0135], ["N", 0.3341, 0.0025, 0.0139], ["N", 0.1697, 0.1709, 0.0131], ["N", 0.332, 0.5019, 0.0139], ["N", 0.5008, 0.8352, 0.0132], ["N", 0.4999, 0.3346, 0.0138], ["N", 0.6658, 0.6665, 0.013], ["N", 0.8319, 0.0027, 0.0145], ["N", 0.6682, 0.1693, 0.0141], ["N", 0.8348, 0.505, 0.0125], ["N", 1.0, 0.8358, 0.0139], ["N", 0.0005, 0.3348, 0.0143], ["Ga", 0.167, 0.6667, 0.0552], ["Ga", 0.3336, 0.0007, 0.0553], ["Ga", 0.1677, 0.1676, 0.0551], ["Ga", 0.3332, 0.5002, 0.0553], ["Ga", 0.5004, 0.8336, 0.0551], ["Ga", 0.4998, 0.3333, 0.0552], ["Ga", 0.6669, 0.6666, 0.0548], ["Ga", 0.8329, 0.0005, 0.0555], ["Ga", 0.6673, 0.1671, 0.0554], ["Ga", 0.8336, 0.5011, 0.0547], ["Ga", 0.9996, 0.8331, 0.0553], ["Ga", 0.0001, 0.3333, 0.0554], ["N", 0.0, 0.5, 0.069], ["N", 0.1667, 0.8333, 0.069], ["N", 0.0, 0.0, 0.069], ["N", 0.1667, 0.3333, 0.069], ["N", 0.3333, 0.6667, 0.069], ["N", 0.3333, 0.1667, 0.069], ["N", 0.5, 0.5, 0.069], ["N", 0.6667, 0.8333, 0.069], ["N", 0.5, 0.0, 0.069], ["N", 0.6667, 0.3333, 0.069], ["N", 0.8333, 0.6667, 0.069], ["N", 0.8333, 0.1667, 0.069], ["Ga", 0.0, 0.5, 0.1107], ["Ga", 0.1667, 0.8333, 0.1107], ["Ga", 0.0, 0.0, 0.1107], ["Ga", 0.1667, 0.3333, 0.1107], ["Ga", 0.3333, 0.6667, 0.1107], ["Ga", 0.3333, 0.1667, 0.1107], ["Ga", 0.5, 0.5, 0.1107], ["Ga", 0.6667, 0.8333, 0.1107], ["Ga", 0.5, 0.0, 0.1107], ["Ga", 0.6667, 0.3333, 0.1107], ["Ga", 0.8333, 0.6667, 0.1107], ["Ga", 0.8333, 0.1667, 0.1107], ["N", 0.1667, 0.6667, 0.1244], ["N", 0.3333, 1.0, 0.1244], ["N", 0.1667, 0.1667, 0.1244], ["N", 0.3333, 0.5, 0.1244], ["N", 0.5, 0.8333, 0.1244], ["N", 0.5, 0.3333, 0.1244], ["N", 0.6667, 0.6667, 0.1244], ["N", 0.8333, 1.0, 0.1244], ["N", 0.6667, 0.1667, 0.1244], ["N", 0.8333, 0.5, 0.1244], ["N", 0.0, 0.8333, 0.1244], ["N", 1.0, 0.3333, 0.1244], ["Ga", 0.1667, 0.6667, 0.1661], ["Ga", 0.3333, 1.0, 0.1661], ["Ga", 0.1667, 0.1667, 0.1661], ["Ga", 0.3333, 0.5, 0.1661], ["Ga", 0.5, 0.8333, 0.1661], ["Ga", 0.5, 0.3333, 0.1661], ["Ga", 0.6667, 0.6667, 0.1661], ["Ga", 0.8333, 1.0, 0.1661], ["Ga", 0.6667, 0.1667, 0.1661], ["Ga", 0.8333, 0.5, 0.1661], ["Ga", 0.0, 0.8333, 0.1661], ["Ga", 1.0, 0.3333, 0.1661], ["N", 0.0, 0.5, 0.1798], ["N", 0.1667, 0.8333, 0.1798], ["N", 0.0, 0.0, 0.1798], ["N", 0.1667, 0.3333, 0.1798], ["N", 0.3333, 0.6667, 0.1798], ["N", 0.3333, 0.1667, 0.1798], ["N", 0.5, 0.5, 0.1798], ["N", 0.6667, 0.8333, 0.1798], ["N", 0.5, 0.0, 0.1798], ["N", 0.6667, 0.3333, 0.1798], ["N", 0.8333, 0.6667, 0.1798], ["N", 0.8333, 0.1667, 0.1798], ["Ga", 0.0, 0.5, 0.2215], ["Ga", 0.1667, 0.8333, 0.2215], ["Ga", 0.0, 0.0, 0.2215], ["Ga", 0.1667, 0.3333, 0.2215], ["Ga", 0.3333, 0.6667, 0.2215], ["Ga", 0.3333, 0.1667, 0.2215], ["Ga", 0.5, 0.5, 0.2215], ["Ga", 0.6667, 0.8333, 0.2215], ["Ga", 0.5, 0.0, 0.2215], ["Ga", 0.6667, 0.3333, 0.2215], ["Ga", 0.8333, 0.6667, 0.2215], ["Ga", 0.8333, 0.1667, 0.2215], ["N", 0.1667, 0.6667, 0.2351], ["N", 0.3333, 1.0, 0.2351], ["N", 0.1667, 0.1667, 0.2351], ["N", 0.3333, 0.5, 0.2351], ["N", 0.5, 0.8333, 0.2351], ["N", 0.5, 0.3333, 0.2351], ["N", 0.6667, 0.6667, 0.2351], ["N", 0.8333, 1.0, 0.2351], ["N", 0.6667, 0.1667, 0.2351], ["N", 0.8333, 0.5, 0.2351], ["N", 0.0, 0.8333, 0.2351], ["N", 1.0, 0.3333, 0.2351], ["H", 0.3333, 1.0, 0.2569], ["H", 0.1667, 0.1667, 0.2569], ["H", 0.3333, 0.5, 0.2569], ["H", 0.5, 0.8333, 0.2569], ["H", 0.6667, 0.6667, 0.2569], ["H", 0.6667, 0.1667, 0.2569], ["H", 0.8333, 0.5, 0.2569], ["H", 0.0, 0.8333, 0.2569], ["H", 1.0, 0.3333, 0.2569], ["O", 0.4446, 0.4551, 0.6371], ["Ti", 0.064, 0.5287, 0.8873], ["O", 0.6389, 0.5752, 0.6877], ["Ti", 0.6117, 0.274, 0.818], ["O", 0.7747, 0.3993, 0.7819], ["Ta", 0.7217, 0.747, 0.6677], ["O", 0.6117, 0.7726, 0.8571], ["O", 0.3518, 0.6592, 0.635], ["O", 0.2597, 0.6262, 0.8665], ["O", 0.9065, 0.6897, 0.7876], ["O", 0.5341, 0.2511, 0.7415], ["O", 0.7225, 0.372, 0.6407], ["Ti", 0.1436, 0.7797, 0.6725], ["O", 0.5815, 0.2058, 0.9044], ["O", 0.0066, 0.4894, 0.6359], ["O", 0.4157, 0.5302, 0.9032], ["Ti", 0.2453, 0.7502, 0.8389], ["Ti", 0.7456, 0.347, 0.7405], ["O", 0.2162, 0.2681, 0.8738], ["O", 0.5726, 0.7745, 0.6855], ["O", 0.0361, 0.9911, 0.7894], ["O", 0.108, 0.1642, 0.6855], ["O", 0.3497, 0.1641, 0.9596], ["O", 0.0627, 0.3124, 0.7423], ["O", 0.1143, 0.6951, 0.905], ["O", 0.1596, 0.7365, 0.7579], ["O", 0.7833, 0.8859, 0.9052], ["O", 0.1596, 0.8073, 0.8124], ["Ta", 0.1654, 0.8612, 0.9239], ["O", 0.0557, 0.4996, 0.7943], ["O", 0.143, 0.3036, 0.6381], ["O", 0.9747, 0.6164, 0.6806], ["O", 0.2353, 0.2785, 0.7825], ["O", 0.1647, 0.3557, 0.9593], ["O", 0.348, 0.6621, 0.96], ["Ta", 0.048, 0.1501, 0.7721], ["O", 0.8278, 0.0625, 0.6873], ["O", 0.0725, 0.377, 0.8622], ["O", 0.9431, 0.4753, 0.7364], ["O", 0.7361, 0.489, 0.8254], ["O", 0.4079, 0.5219, 0.8395], ["Ta", 0.8539, 0.8647, 0.942], ["O", 0.306, 0.7822, 0.6819], ["O", 0.9693, 0.1911, 0.9088], ["O", 0.6965, 0.8453, 0.9613], ["O", 0.0443, 0.8805, 0.7407], ["O", 0.5598, 0.9433, 0.8993], ["Ti", 0.6959, 0.9309, 0.8793], ["O", 0.8631, 0.0646, 0.8533], ["Ta", 0.5284, 0.7065, 0.8219], ["O", 0.5033, 0.9665, 0.6381], ["Ta", 0.1079, 0.866, 0.7785], ["O", 0.0249, 0.8955, 0.9159], ["O", 0.3006, 0.1655, 0.6369], ["O", 0.9568, 0.0114, 0.636], ["O", 0.9884, 0.0131, 0.9628], ["O", 0.6997, 0.5215, 0.7451], ["O", 0.163, 0.94, 0.6891], ["Ta", 0.3338, 0.5109, 0.9411], ["O", 0.7234, 0.3817, 0.7016], ["O", 0.7575, 0.1897, 0.7366], ["O", 0.4291, 0.2985, 0.6882], ["O", 0.4596, 0.4819, 0.9615], ["Ta", 0.2909, 0.467, 0.8716], ["O", 0.8169, 0.3044, 0.8327], ["O", 0.5092, 0.3297, 0.7942], ["O", 0.6449, 0.8158, 0.6368], ["O", 0.6063, 0.6327, 0.795], ["O", 0.3779, 0.737, 0.8157], ["Ta", 0.7192, 0.5542, 0.784], ["O", 0.343, 0.0059, 0.911], ["Ta", 0.3786, 0.2294, 0.7632], ["O", 0.6448, 0.3174, 0.9616], ["O", 0.0088, 0.487, 0.9614], ["Ta", 0.3136, 0.3106, 0.659], ["Ta", 0.9835, 0.3388, 0.9381], ["O", 0.1717, 0.8364, 0.9621], ["Ta", 0.748, 0.0816, 0.8185], ["O", 0.9214, 0.1705, 0.7957], ["Ta", 0.2576, 0.3879, 0.7269], ["Ta", 0.4597, 0.805, 0.6591], ["Ti", 0.8928, 0.1853, 0.7168], ["Ta", 0.0499, 0.9896, 0.7093], ["O", 0.5093, 0.0217, 0.9616], ["O", 0.2891, 0.0397, 0.7741], ["O", 0.798, 0.6898, 0.6382], ["Ti", 0.5782, 0.4214, 0.709], ["O", 0.8821, 0.8594, 0.6903], ["O", 0.8539, 0.1975, 0.9612], ["O", 0.6238, 0.1297, 0.8006], ["O", 0.3289, 0.9034, 0.8594], ["O", 0.9367, 0.0555, 0.7374], ["O", 0.9135, 0.4052, 0.9069], ["Ta", 0.5047, 0.1652, 0.9427], ["Ta", 0.1084, 0.5522, 0.756], ["O", 0.6312, 0.0395, 0.8527], ["O", 0.9463, 0.3225, 0.6856], ["Ta", 0.4941, 0.0513, 0.8788], ["O", 0.8432, 0.1918, 0.6343], ["O", 0.6675, 0.8986, 0.8066], ["Ti", 0.0236, 0.1999, 0.8739], ["O", 0.2842, 0.4349, 0.6899], ["O", 0.0267, 0.5951, 0.8494], ["O", 0.2068, 0.1729, 0.7356], ["O", 0.1691, 0.4715, 0.9127], ["O", 0.8454, 0.707, 0.9593], ["Ta", 0.909, 0.4829, 0.8197], ["O", 0.1497, 0.8118, 0.6362], ["Ta", 0.8787, 0.4329, 0.6652], ["O", 0.2742, 0.556, 0.7428], ["O", 0.5142, 0.1906, 0.8486], ["O", 0.4321, 0.4143, 0.7395], ["Ta", 0.9602, 0.1552, 0.6566]]}, "structure_after_r2scan": {"lattice_angstrom": [[9.567, 5.524, 0.0], [-9.567, 5.524, 0.0], [0.0, 0.0, 46.904]], "sites_fractional": [["Ga", 0.002, 0.5, 0.5976], ["Ga", 0.1646, 0.8305, 0.5976], ["Ga", 0.9967, 0.9994, 0.598], ["Ga", 0.1623, 0.329, 0.5976], ["Ga", 0.3331, 0.6636, 0.5963], ["Ga", 0.3322, 0.165, 0.5972], ["Ga", 0.4993, 0.4983, 0.5967], ["Ga", 0.6637, 0.8305, 0.5977], ["Ga", 0.5001, 0.9964, 0.5994], ["Ga", 0.6746, 0.338, 0.6019], ["Ga", 0.8293, 0.6683, 0.5999], ["Ga", 0.8305, 0.1663, 0.5956], ["N", 0.1672, 0.6656, 0.5839], ["N", 0.3336, 0.9981, 0.5854], ["N", 0.164, 0.1639, 0.5839], ["N", 0.3298, 0.4941, 0.5841], ["N", 0.4992, 0.8322, 0.5836], ["N", 0.5051, 0.3322, 0.5855], ["N", 0.6639, 0.6646, 0.584], ["N", 0.8297, 0.9977, 0.584], ["N", 0.663, 0.1678, 0.5855], ["N", 0.8354, 0.5044, 0.5856], ["N", 0.9974, 0.8331, 0.5853], ["N", 0.0002, 0.333, 0.5835], ["Ga", 0.1666, 0.6664, 0.5426], ["Ga", 0.3338, 0.9996, 0.5433], ["Ga", 0.166, 0.1663, 0.5427], ["Ga", 0.3327, 0.4989, 0.5426], ["Ga", 0.5004, 0.8338, 0.5426], ["Ga", 0.5018, 0.3332, 0.5435], ["Ga", 0.6668, 0.6667, 0.5428], ["Ga", 0.8328, 0.9993, 0.5426], ["Ga", 0.6652, 0.1672, 0.5435], ["Ga", 0.833, 0.5007, 0.5437], ["Ga", 0.9991, 0.833, 0.5433], ["Ga", 0.0008, 0.3338, 0.5423], ["N", 0.0, 0.5, 0.5292], ["N", 0.1667, 0.8333, 0.5292], ["N", 0.0, 0.0, 0.5292], ["N", 0.1667, 0.3333, 0.5292], ["N", 0.3333, 0.6667, 0.5292], ["N", 0.3333, 0.1667, 0.5292], ["N", 0.5, 0.5, 0.5292], ["N", 0.6667, 0.8333, 0.5292], ["N", 0.5, 0.0, 0.5292], ["N", 0.6667, 0.3333, 0.5292], ["N", 0.8333, 0.6667, 0.5292], ["N", 0.8333, 0.1667, 0.5292], ["Ga", 0.0, 0.5, 0.4874], ["Ga", 0.1667, 0.8333, 0.4874], ["Ga", 0.0, 0.0, 0.4874], ["Ga", 0.1667, 0.3333, 0.4874], ["Ga", 0.3333, 0.6667, 0.4874], ["Ga", 0.3333, 0.1667, 0.4874], ["Ga", 0.5, 0.5, 0.4874], ["Ga", 0.6667, 0.8333, 0.4874], ["Ga", 0.5, 0.0, 0.4874], ["Ga", 0.6667, 0.3333, 0.4874], ["Ga", 0.8333, 0.6667, 0.4874], ["Ga", 0.8333, 0.1667, 0.4874], ["N", 0.1667, 0.6667, 0.4738], ["N", 0.3333, 1.0, 0.4738], ["N", 0.1667, 0.1667, 0.4738], ["N", 0.3333, 0.5, 0.4738], ["N", 0.5, 0.8333, 0.4738], ["N", 0.5, 0.3333, 0.4738], ["N", 0.6667, 0.6667, 0.4738], ["N", 0.8333, 1.0, 0.4738], ["N", 0.6667, 0.1667, 0.4738], ["N", 0.8333, 0.5, 0.4738], ["N", 0.0, 0.8333, 0.4738], ["N", 1.0, 0.3333, 0.4738], ["Ga", 0.1667, 0.6667, 0.4321], ["Ga", 0.3333, 1.0, 0.4321], ["Ga", 0.1667, 0.1667, 0.4321], ["Ga", 0.3333, 0.5, 0.4321], ["Ga", 0.5, 0.8333, 0.4321], ["Ga", 0.5, 0.3333, 0.4321], ["Ga", 0.6667, 0.6667, 0.4321], ["Ga", 0.8333, 1.0, 0.4321], ["Ga", 0.6667, 0.1667, 0.4321], ["Ga", 0.8333, 0.5, 0.4321], ["Ga", 0.0, 0.8333, 0.4321], ["Ga", 1.0, 0.3333, 0.4321], ["N", 0.0, 0.5, 0.4184], ["N", 0.1667, 0.8333, 0.4184], ["N", 0.0, 0.0, 0.4184], ["N", 0.1667, 0.3333, 0.4184], ["N", 0.3333, 0.6667, 0.4184], ["N", 0.3333, 0.1667, 0.4184], ["N", 0.5, 0.5, 0.4184], ["N", 0.6667, 0.8333, 0.4184], ["N", 0.5, 0.0, 0.4184], ["N", 0.6667, 0.3333, 0.4184], ["N", 0.8333, 0.6667, 0.4184], ["N", 0.8333, 0.1667, 0.4184], ["Ga", 0.0, 0.5, 0.3767], ["Ga", 0.1667, 0.8333, 0.3767], ["Ga", 0.0, 0.0, 0.3767], ["Ga", 0.1667, 0.3333, 0.3767], ["Ga", 0.3333, 0.6667, 0.3767], ["Ga", 0.3333, 0.1667, 0.3767], ["Ga", 0.5, 0.5, 0.3767], ["Ga", 0.6667, 0.8333, 0.3767], ["Ga", 0.5, 0.0, 0.3767], ["Ga", 0.6667, 0.3333, 0.3767], ["Ga", 0.8333, 0.6667, 0.3767], ["Ga", 0.8333, 0.1667, 0.3767], ["N", 0.1667, 0.6667, 0.3631], ["N", 0.3333, 1.0, 0.3631], ["N", 0.1667, 0.1667, 0.3631], ["N", 0.3333, 0.5, 0.3631], ["N", 0.5, 0.8333, 0.3631], ["N", 0.5, 0.3333, 0.3631], ["N", 0.6667, 0.6667, 0.3631], ["N", 0.8333, 1.0, 0.3631], ["N", 0.6667, 0.1667, 0.3631], ["N", 0.8333, 0.5, 0.3631], ["N", 0.0, 0.8333, 0.3631], ["N", 1.0, 0.3333, 0.3631], ["H", 0.3333, 1.0, 0.3413], ["H", 0.1667, 0.1667, 0.3413], ["H", 0.3333, 0.5, 0.3413], ["H", 0.5, 0.8333, 0.3413], ["H", 0.6667, 0.6667, 0.3413], ["H", 0.6667, 0.1667, 0.3413], ["H", 0.8333, 0.5, 0.3413], ["H", 0.0, 0.8333, 0.3413], ["H", 1.0, 0.3333, 0.3413], ["Ga", 0.0021, 0.501, 0.9999], ["Ga", 0.1676, 0.8349, 0.0009], ["Ga", 0.0007, 0.0034, 0.0017], ["Ga", 0.1661, 0.3347, 0.0007], ["Ga", 0.3353, 0.6692, 0.9999], ["Ga", 0.335, 0.1678, 0.9991], ["Ga", 0.4993, 0.4988, 0.0007], ["Ga", 0.6692, 0.8354, 0.9998], ["Ga", 0.5021, 0.0018, 0.0009], ["Ga", 0.6679, 0.3348, 0.0004], ["Ga", 0.8349, 0.6703, 0.9986], ["Ga", 0.8339, 0.1678, 0.0004], ["N", 0.1687, 0.6679, 0.0134], ["N", 0.3343, 0.0015, 0.0139], ["N", 0.1704, 0.1701, 0.0132], ["N", 0.3328, 0.5015, 0.014], ["N", 0.5018, 0.8346, 0.0131], ["N", 0.5004, 0.3336, 0.0139], ["N", 0.6666, 0.666, 0.0132], ["N", 0.8332, 0.0024, 0.0146], ["N", 0.6688, 0.1687, 0.0142], ["N", 0.8354, 0.5036, 0.0125], ["N", 0.001, 0.835, 0.0139], ["N", 0.0011, 0.3343, 0.0144], ["Ga", 0.1671, 0.6666, 0.0552], ["Ga", 0.3335, 0.0005, 0.0553], ["Ga", 0.1678, 0.1675, 0.0552], ["Ga", 0.3331, 0.5002, 0.0554], ["Ga", 0.5004, 0.8335, 0.0551], ["Ga", 0.4998, 0.3332, 0.0553], ["Ga", 0.6669, 0.6666, 0.0549], ["Ga", 0.833, 0.0005, 0.0556], ["Ga", 0.6673, 0.167, 0.0554], ["Ga", 0.8336, 0.5009, 0.0547], ["Ga", 0.9998, 0.8331, 0.0553], ["Ga", 0.0001, 0.3333, 0.0555], ["N", 0.0, 0.5, 0.069], ["N", 0.1667, 0.8333, 0.069], ["N", 0.0, 0.0, 0.069], ["N", 0.1667, 0.3333, 0.069], ["N", 0.3333, 0.6667, 0.069], ["N", 0.3333, 0.1667, 0.069], ["N", 0.5, 0.5, 0.069], ["N", 0.6667, 0.8333, 0.069], ["N", 0.5, 0.0, 0.069], ["N", 0.6667, 0.3333, 0.069], ["N", 0.8333, 0.6667, 0.069], ["N", 0.8333, 0.1667, 0.069], ["Ga", 0.0, 0.5, 0.1107], ["Ga", 0.1667, 0.8333, 0.1107], ["Ga", 0.0, 0.0, 0.1107], ["Ga", 0.1667, 0.3333, 0.1107], ["Ga", 0.3333, 0.6667, 0.1107], ["Ga", 0.3333, 0.1667, 0.1107], ["Ga", 0.5, 0.5, 0.1107], ["Ga", 0.6667, 0.8333, 0.1107], ["Ga", 0.5, 0.0, 0.1107], ["Ga", 0.6667, 0.3333, 0.1107], ["Ga", 0.8333, 0.6667, 0.1107], ["Ga", 0.8333, 0.1667, 0.1107], ["N", 0.1667, 0.6667, 0.1244], ["N", 0.3333, 1.0, 0.1244], ["N", 0.1667, 0.1667, 0.1244], ["N", 0.3333, 0.5, 0.1244], ["N", 0.5, 0.8333, 0.1244], ["N", 0.5, 0.3333, 0.1244], ["N", 0.6667, 0.6667, 0.1244], ["N", 0.8333, 1.0, 0.1244], ["N", 0.6667, 0.1667, 0.1244], ["N", 0.8333, 0.5, 0.1244], ["N", 0.0, 0.8333, 0.1244], ["N", 1.0, 0.3333, 0.1244], ["Ga", 0.1667, 0.6667, 0.1661], ["Ga", 0.3333, 1.0, 0.1661], ["Ga", 0.1667, 0.1667, 0.1661], ["Ga", 0.3333, 0.5, 0.1661], ["Ga", 0.5, 0.8333, 0.1661], ["Ga", 0.5, 0.3333, 0.1661], ["Ga", 0.6667, 0.6667, 0.1661], ["Ga", 0.8333, 1.0, 0.1661], ["Ga", 0.6667, 0.1667, 0.1661], ["Ga", 0.8333, 0.5, 0.1661], ["Ga", 0.0, 0.8333, 0.1661], ["Ga", 1.0, 0.3333, 0.1661], ["N", 0.0, 0.5, 0.1798], ["N", 0.1667, 0.8333, 0.1798], ["N", 0.0, 0.0, 0.1798], ["N", 0.1667, 0.3333, 0.1798], ["N", 0.3333, 0.6667, 0.1798], ["N", 0.3333, 0.1667, 0.1798], ["N", 0.5, 0.5, 0.1798], ["N", 0.6667, 0.8333, 0.1798], ["N", 0.5, 0.0, 0.1798], ["N", 0.6667, 0.3333, 0.1798], ["N", 0.8333, 0.6667, 0.1798], ["N", 0.8333, 0.1667, 0.1798], ["Ga", 0.0, 0.5, 0.2215], ["Ga", 0.1667, 0.8333, 0.2215], ["Ga", 0.0, 0.0, 0.2215], ["Ga", 0.1667, 0.3333, 0.2215], ["Ga", 0.3333, 0.6667, 0.2215], ["Ga", 0.3333, 0.1667, 0.2215], ["Ga", 0.5, 0.5, 0.2215], ["Ga", 0.6667, 0.8333, 0.2215], ["Ga", 0.5, 0.0, 0.2215], ["Ga", 0.6667, 0.3333, 0.2215], ["Ga", 0.8333, 0.6667, 0.2215], ["Ga", 0.8333, 0.1667, 0.2215], ["N", 0.1667, 0.6667, 0.2351], ["N", 0.3333, 1.0, 0.2351], ["N", 0.1667, 0.1667, 0.2351], ["N", 0.3333, 0.5, 0.2351], ["N", 0.5, 0.8333, 0.2351], ["N", 0.5, 0.3333, 0.2351], ["N", 0.6667, 0.6667, 0.2351], ["N", 0.8333, 1.0, 0.2351], ["N", 0.6667, 0.1667, 0.2351], ["N", 0.8333, 0.5, 0.2351], ["N", 0.0, 0.8333, 0.2351], ["N", 1.0, 0.3333, 0.2351], ["H", 0.3333, 1.0, 0.2569], ["H", 0.1667, 0.1667, 0.2569], ["H", 0.3333, 0.5, 0.2569], ["H", 0.5, 0.8333, 0.2569], ["H", 0.6667, 0.6667, 0.2569], ["H", 0.6667, 0.1667, 0.2569], ["H", 0.8333, 0.5, 0.2569], ["H", 0.0, 0.8333, 0.2569], ["H", 1.0, 0.3333, 0.2569], ["O", 0.4774, 0.4819, 0.6364], ["Ti", 0.0621, 0.5182, 0.8866], ["O", 0.6361, 0.5643, 0.6882], ["Ti", 0.6122, 0.2558, 0.8176], ["O", 0.7588, 0.3703, 0.7795], ["Ta", 0.714, 0.7353, 0.6674], ["O", 0.6085, 0.7588, 0.8588], ["O", 0.35, 0.6584, 0.6351], ["O", 0.2571, 0.6126, 0.8663], ["O", 0.9045, 0.641, 0.7899], ["O", 0.5296, 0.2345, 0.7401], ["O", 0.725, 0.3687, 0.6407], ["Ti", 0.1433, 0.7773, 0.6723], ["O", 0.5799, 0.1987, 0.9044], ["O", 0.0079, 0.4843, 0.6364], ["O", 0.4151, 0.5205, 0.9037], ["Ti", 0.2489, 0.7373, 0.8391], ["Ti", 0.7374, 0.3192, 0.7399], ["O", 0.218, 0.2549, 0.8747], ["O", 0.5657, 0.7624, 0.6852], ["O", 0.0282, 0.9561, 0.7881], ["O", 0.0852, 0.1702, 0.694], ["O", 0.3491, 0.162, 0.9596], ["O", 0.0531, 0.2801, 0.7438], ["O", 0.111, 0.6854, 0.9039], ["O", 0.1596, 0.7128, 0.7567], ["O", 0.7851, 0.8775, 0.9055], ["O", 0.1604, 0.7902, 0.8118], ["Ta", 0.1647, 0.8512, 0.9236], ["O", 0.0527, 0.4779, 0.7928], ["O", 0.1537, 0.304, 0.6386], ["O", 0.9774, 0.6101, 0.6811], ["O", 0.2287, 0.2392, 0.7845], ["O", 0.1655, 0.3514, 0.9598], ["O", 0.3474, 0.658, 0.9599], ["Ta", 0.0417, 0.1216, 0.7727], ["O", 0.8204, 0.0472, 0.6853], ["O", 0.0732, 0.3619, 0.8635], ["O", 0.9354, 0.4509, 0.7357], ["O", 0.7263, 0.4624, 0.8247], ["O", 0.4061, 0.5097, 0.8403], ["Ta", 0.8564, 0.86, 0.9423], ["O", 0.3076, 0.7854, 0.682], ["O", 0.9761, 0.1824, 0.9107], ["O", 0.6999, 0.8438, 0.9615], ["O", 0.03, 0.8438, 0.7396], ["O", 0.5575, 0.9327, 0.9], ["Ti", 0.694, 0.9201, 0.8801], ["O", 0.8634, 0.0527, 0.8551], ["Ta", 0.5313, 0.6955, 0.823], ["O", 0.5049, 0.9657, 0.6381], ["Ta", 0.114, 0.8443, 0.7774], ["O", 0.027, 0.8898, 0.9162], ["O", 0.3162, 0.1815, 0.6356], ["O", 0.9741, 0.0185, 0.637], ["O", 0.9908, 0.0088, 0.9629], ["O", 0.6836, 0.508, 0.7451], ["O", 0.1571, 0.939, 0.6878], ["Ta", 0.334, 0.5061, 0.9415], ["O", 0.719, 0.3698, 0.701], ["O", 0.7505, 0.1647, 0.7356], ["O", 0.4233, 0.2928, 0.6872], ["O", 0.4603, 0.4786, 0.962], ["Ta", 0.2897, 0.4525, 0.8723], ["O", 0.8187, 0.2941, 0.8295], ["O", 0.5088, 0.3155, 0.7926], ["O", 0.6457, 0.8151, 0.6368], ["O", 0.6104, 0.6197, 0.7968], ["O", 0.3804, 0.7247, 0.8161], ["Ta", 0.7054, 0.5261, 0.784], ["O", 0.3418, 0.9975, 0.911], ["Ta", 0.3737, 0.2109, 0.7626], ["O", 0.6443, 0.3133, 0.9615], ["O", 0.0094, 0.4828, 0.9613], ["Ta", 0.3398, 0.3352, 0.6561], ["Ta", 0.9852, 0.3337, 0.9385], ["O", 0.1725, 0.8291, 0.9618], ["Ta", 0.7502, 0.0719, 0.8197], ["O", 0.9225, 0.1467, 0.7972], ["Ta", 0.2326, 0.3422, 0.7212], ["Ta", 0.4592, 0.8036, 0.659], ["Ti", 0.8874, 0.156, 0.7164], ["Ta", 0.0375, 0.9648, 0.7115], ["O", 0.5091, 0.0197, 0.9617], ["O", 0.2878, 0.0152, 0.7722], ["O", 0.7985, 0.6862, 0.6382], ["Ti", 0.5761, 0.4094, 0.7092], ["O", 0.873, 0.8449, 0.6904], ["O", 0.8541, 0.1932, 0.9615], ["O", 0.6191, 0.1066, 0.8009], ["O", 0.3307, 0.8913, 0.8596], ["O", 0.9193, 0.0223, 0.7387], ["O", 0.9131, 0.3932, 0.9067], ["Ta", 0.5033, 0.1617, 0.9428], ["Ta", 0.1029, 0.5254, 0.754], ["O", 0.636, 0.0345, 0.8542], ["O", 0.9426, 0.3107, 0.6857], ["Ta", 0.494, 0.0424, 0.8793], ["O", 0.8491, 0.189, 0.6344], ["O", 0.6697, 0.8861, 0.8087], ["Ti", 0.0247, 0.1852, 0.8754], ["O", 0.284, 0.4288, 0.6865], ["O", 0.0247, 0.5778, 0.8484], ["O", 0.1928, 0.1369, 0.7363], ["O", 0.1691, 0.4656, 0.913], ["O", 0.8452, 0.7015, 0.9595], ["Ta", 0.9122, 0.4802, 0.817], ["O", 0.149, 0.8069, 0.636], ["Ta", 0.8797, 0.4262, 0.6657], ["O", 0.2537, 0.5156, 0.7375], ["O", 0.513, 0.1771, 0.8483], ["O", 0.4063, 0.3787, 0.7382], ["Ta", 0.9666, 0.1581, 0.6571]]}, "definitions": "The barrier for holes is the channel's valence edge less the insulator's, and that for electrons is the insulator's conduction edge less the channel's. By our own rule, the glass's valence edge passes over one filled level for every 20 anions, which in oxides usually puts it 0.2 to 0.7 eV under the highest, and with nitrogen can put it further. Its conduction edge passes over up to as many empty levels that are spread over fewer than ten atoms.", "run_times": ["r²SCAN and HSE06 on the channel's crystal (4 atoms): 11 s on 16 vCPUs (Intel Xeon).", "melt, quench and vibrations of the glass with PET-MAD, 6 runs (97 atoms): 1,392 to 2,177 s each on 4 vCPUs (AMD EPYC).", "r²SCAN relaxation of the glass in the DFT code, 6 runs (97 atoms): 193 to 1,051 s each on 16 vCPUs (AMD EPYC, Intel Xeon).", "levels of the glass in the DFT code, once with HSE06 and twice with dielectric-dependent PBE0, 6 runs (97 atoms): 262 to 552 s each on 16 vCPUs (AMD EPYC, Intel Xeon).", "melt and quench of the insulator on the channel with PET-MAD, 10 runs (281 atoms): 668 to 3,805 s each on 16 vCPUs (AMD EPYC, Intel Xeon).", "r²SCAN relaxation of the stack in the DFT code, 10 runs (371 atoms): 432 to 1,007 s each on 16 vCPUs (AMD EPYC, Intel Xeon)."]}